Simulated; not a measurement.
{"formula": "La2Fe2Ga2C", "space_group": "C2/m", "property": "magnetocrystalline anisotropy and orbital moments", "method": {"name": "r²SCAN with spin–orbit coupling, in the projected form, by second variation, summed by tetrahedra", "program": "dft", "known_error": "On 20 ferromagnetic metals in our tests, given their measured structures and orders, it had the measured easy direction for 16 and the anisotropy constant within a factor of two for 10, but another order can reverse its sign. r²SCAN has no unique form for spins that can tilt. On 60 random magnets with small cells, in the DFT code but with smearing, older PAW data and coarser k-meshes, the spin–orbit part in its multicollinear form, which we trust less, differed from the projected form's by a median of 21%, and had the other sign for 6. In the projected form, second variation came within 10% of self-consistent runs for 56 of the 58 of those that had both."}, "notes": ["The anisotropy is for 0 K, and includes the dipolar energy. We haven't tested the orbital moments against measurements.", "The remaining notes are on the crystal's structure and ground state.", "r²SCAN puts the magnetic metals Cr, Fe and Co too low in energy beside many of their compounds, so one that has been made can seem unstable, most of all where that element is among its competing phases.", "r²SCAN can give a metal moments that are too large, or that the real one lacks, and can choose the wrong order."], "structure": {"cell": {"a": 11.393, "b": 4.235, "c": 7.35, "beta": 130.42}, "sites": [["La", "4i", 0.4415, 0, 0.7093], ["Fe", "4i", 0.1922, 0, 0.093], ["Ga", "4i", 0.1665, 0, 0.7302], ["C", "2a", 0, 0, 0]], "relaxed_in": "r²SCAN", "starting_structure": "a calculated one from the Alexandria database"}, "values": {"anisotropy_constant_MJ_per_m3": 0.14, "anisotropy_energy_meV_per_magnetic_atom": 0.058, "easy_axis": "[0.71 0 1]", "hard_axis": "[−0.40 0 1]", "direction_is_clear_of_the_k_point_error": true, "orbital_moments_μB": {"spins along [0.71 0 1]": {"Fe": 0.046}, "spins along b": {"Fe": 0.039}}}, "ground_state": {"method": "r²SCAN", "program": "dft", "energy_above_hull_meV_per_atom": 81, "magnetic_order": "antiferromagnetic"}, "notes_on_the_results": {"notes": ["In the calculated order, spins are opposed in all of the Fe–Fe pairs at 3.23 Å and in all at 3.65 Å. The real crystal's pattern can be another.", "Spin–orbit coupling is added to the collinear state by second variation. In r²SCAN the spin moments within atomic spheres are Fe ±2.15 μB.", "The easiest direction is [0.71 0 1]. Spins along b cost 0.058 meV per magnetic atom more, and along [−0.40 0 1], the hardest, 0.256. The barrier between the first two is K = 0.137 MJ/m³, to within about 0.015 from the k-points and how they are summed.", "In meV per magnetic atom, the energy along b less that along [0.71 0 1] is made of +0.050 from spin–orbit coupling in second variation with smearing, +0.008 from removing the smearing and +0.000 from the dipolar fields between the atoms (without a sample's shape). Half the change in each element's spin–orbit energy is La +0.109, Fe −0.093, Ga +0.033, C +0.000. That splits what two elements cause together equally between them, and would add up to the first part if second order were exact.", "Orbital moments are means over a site's atoms, projected on orthogonalised (Löwdin) atomic orbitals, in second variation, and positive where parallel to the atom's spin.", "The dipolar part is summed over the spin density of the run without spin–orbit coupling. It leaves out each atom's field on itself, taking an atom to be all the points that lie nearest to it. With touching spheres as the atoms, it would be −0.006 meV per magnetic atom, in place of +0.000.", "In its projected form, r²SCAN sees the spin density only along the direction that is being tested, so a tilt of the spins away from that direction has no exchange field.", "The finest k-mesh has 8,100 points. The directions' energies are summed on it by tetrahedra, which have no smearing but converge more slowly with the k-mesh. The density, the spin and orbital moments and the elements' shares have a Gaussian smearing of 0.1 eV. The PAW data and the cutoff, of 561 eV, are the defaults of the DFT code."]}, "run_times": {"this_property": ["r²SCAN single point (7 atoms, 300 k-points, spin-polarised): 63 s on 4 vCPUs (Intel Xeon).", "NumPy and SciPy, dipolar sum over the spin density: 5 s on 4 vCPUs (Intel Xeon).", "r²SCAN single point with force-theorem magnetic anisotropy, continued from the converged state, 2 runs (7 atoms, 300 k-points, spin-polarised): 8.0 min (2,400-point k-mesh for the non-self-consistent bands) and 23 min (8,100-point k-mesh for the non-self-consistent bands) on 4 vCPUs (Intel Xeon).", "Together these used 2.1 vCPU-hours."]}}